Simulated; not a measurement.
{"formula": "LuO(IO3)", "space_group": "Pca2_1", "property": "relaxed structure and formation energy", "method": {"name": "r²SCAN+rVV10", "program": "our DFT code", "known_error": "On layered crystals in our tests, it missed measured formation enthalpies by 0.08 eV per atom and volumes by 1.9% on average. Its competing phases and elements may have used any of our builds. Put on one zero, their energies agreed within 0.13 meV per atom in nine of ten, but about one magnetic run in fifty ended in another state."}, "notes": ["A learned potential took the relaxation's first steps, and DFT finished it. No distortion of lower symmetry was looked for, except any that an order of spins or orbitals brings, so the crystal may be unstable against one.", "The values with spin–orbit coupling rest on a further run, with no atom moved. All the others leave it out. In our tests on six compounds, our DFT code and VASP differed by 0.01 eV per atom on average in the coupling's effect on the formation energy.", "The hull is built from a list of measured and predicted phases of these elements, in the same method. Most of those were relaxed by a learned potential and then loosely by DFT, which in a few left the potential's cell as it was.", "A label such as O1 counts that element's sites, in the structure's order.", "The formation energy is relative to hcp Lu (ferromagnetic in r²SCAN+rVV10, unlike the real metal; the moments lower that metal by about 25 meV per Lu atom), solid I₂ and O₂ molecules.", "Our list of phases has no other structure of this formula, so none was compared.", "The gap in r²SCAN+rVV10 is typically 20 to 30% too narrow, by our tests.", "With spin–orbit coupling a gap in r²SCAN+rVV10 is usually too narrow, so it needn't be nearer the real one than the gap without."], "caution": "Some of these results are doubtful; see the notes after them.", "values": {"formation_energy_eV_per_atom": -1.913, "energy_above_hull_meV_per_atom": 0, "cohesive_energy_eV_per_atom": 4.82, "band_gap_eV": 2.74, "gap_is_direct": false, "least_direct_gap_eV": 2.84, "density_g_per_cm3": 7.57, "volume_Å3_per_atom": 13.38, "magnetic_order": "none", "formation_energy_with_spin_orbit_eV_per_atom": -1.899, "band_gap_with_spin_orbit_eV": 2.62, "least_direct_gap_with_spin_orbit_eV": 2.7, "dimensions_of_bonding": 2, "is_polar": true, "nearest_neighbours_Å": {"I–O": 1.83, "Lu–O": 2.17}, "neighbours": {"Lu": "7 O at 2.17 to 2.57 Å [2 more O at 3.38 to 3.42 Å]", "I": "4 O (3 at 1.83 to 1.86 and 1 at 2.37 Å) [IO₃ trigonal pyramid]", "O1": "1 I at 1.86 Å and 1 Lu at 2.37 Å", "O2": "1 I at 1.83 Å and 2 Lu at 2.36 and 2.57 Å", "O3": "2 I at 1.84 and 2.37 Å (128° apart)", "O4": "4 Lu at 2.17 to 2.22 Å"}, "shortest_distances_of_other_pairs_Å": {"Lu–Lu": 3.41}, "lowest_mixture_of_other_formulas": [{"formula": "Lu3IO8", "space_group": "Cmcm", "share_of_atoms": 0.526, "formation_energy_eV_per_atom": -2.664, "structure_is_by_analogy": true}, {"formula": "Lu(IO3)3", "space_group": "P2_1/c", "share_of_atoms": 0.456, "formation_energy_eV_per_atom": -1.103, "structure_is_from": "the Materials Project"}, {"formula": "I2", "share_of_atoms": 0.018}], "energy_above_that_mixture_meV_per_atom": -8}, "structure": {"cell": {"a": 5.524, "b": 10.749, "c": 5.407}, "sites": [["Lu", "4a", 0.0183, 0.0963, 0], ["I", "4a", 0.0099, 0.3562, 0.4753], ["O", "4a", 0.1194, 0.72, 0.6968], ["O", "4a", 0.1274, 0.2093, 0.5967], ["O", "4a", 0.2309, 0.4306, 0.8208], ["O", "4a", 0.2446, 0.9861, 0.2502]], "relaxed_in": "r²SCAN+rVV10", "before_relaxation": {"source": "a guess, made by putting other elements into another crystal's structure, and relaxing or resizing it with learned potentials", "space_group": "Pca2_1", "cell": {"a": 5.513, "b": 10.813, "c": 5.466}, "sites": [["Lu", "4a", 0.0182, 0.0945, 0], ["I", "4a", 0.0125, 0.3542, 0.4608], ["O", "4a", 0.119, 0.7199, 0.6809], ["O", "4a", 0.1276, 0.2067, 0.5802], ["O", "4a", 0.2236, 0.4287, 0.81], ["O", "4a", 0.2461, 0.986, 0.2505]]}}, "notes_on_the_results": {"notes": ["Through its 7 O, Lu shares edges with 6 Lu, and corners with 2 Lu and 3 I. Through its 4 O, I shares corners with 3 Lu and 2 I (I–O–I 128°).", "The strongest bonds, judged by their lengths, form layers, and the shortest contact between those is I–O at 2.78 Å.", "The relaxed crystal is itself among the listed phases, one built by analogy with a form of BiIO₄.", "No moments survive from a start with parallel spins.", "The band gap is indirect, from the zone-boundary point k = (0.5, 0.5, 0) to Γ. The least direct gap lies at Γ. Here k is in the reciprocal axes of the conventional cell.", "Its band edges weren't searched for again with spin–orbit coupling, so its gap with that may be too wide."]}, "run_times": {"relaxation_and_ground_state": ["The learned potential PET-MAD, first guess at the structure, which DFT may not use (24 atoms): 15 s on 4 vCPUs (AMD EPYC).", "Our DFT code, r²SCAN+rVV10 single point (24 atoms, 36 k-points, spin-polarised): 35 s on 16 vCPUs (Intel Xeon).", "Our DFT code, r²SCAN+rVV10 single point (24 atoms, 18 k-points): 22 s on 4 vCPUs (Intel Xeon).", "Our DFT code, r²SCAN+rVV10 relaxation, 2 runs (24 atoms): 14 s (144 k-points, 2 steps) and 33 s (36 k-points, 10 steps) on 16 vCPUs.", "Our DFT code, r²SCAN+rVV10 single point with band energies, 2 runs (24 atoms, 36 k-points): 15 s (bands at 18 k-points) and 41 s (bands at 73 k-points) on 16 vCPUs (Intel Xeon).", "Our DFT code, r²SCAN+rVV10 single point with band energies (24 atoms, 36 k-points, bands at 10 k-points): 39 s on 4 vCPUs (Intel Xeon).", "Our DFT code, r²SCAN+rVV10+SOC single point with band energies (24 atoms, 18 k-points, bands at 11 k-points): 46 s on 16 vCPUs (Intel Xeon).", "Together these used 54 vCPU-minutes."]}}